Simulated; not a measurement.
{"formula": "MgPt2Al2", "space_group": "Pmmn", "property": "plasma frequency and Fermi velocity", "method": {"name": "r²SCAN", "program": "The DFT code and BoltzTraP2 26.3.1", "known_error": "In our tests on 28 metals, its plasma frequencies missed the measured ones by 13% in the median and were mostly too high, most of all in the magnets Fe and FeSn, at 1.7 and 2.6 times the measured."}, "notes": ["BoltzTraP2 interpolated the bands from 1397 irreducible k-points. The sums over the Fermi surface are at 300 K, without spin–orbit coupling. The plasma frequency is Drude's, unscreened. All electrons are taken to have one mean free path λ, which isn't calculated. Correlations that make electrons heavier are left out."], "values": {"plasma_frequency_eV": 5.78, "rms_fermi_velocity_1e5_m_per_s": 6.98, "resistivity_times_mean_free_path_1e-16_ohm_m2": 11.3, "lowest_plasma_frequency_eV": 5.15, "highest_plasma_frequency_eV": 6.26, "resistivity_times_mean_free_path_along_best_axis_1e-16_ohm_m2": 9.64, "resistivity_times_mean_free_path_along_worst_axis_1e-16_ohm_m2": 15.5}, "structure": {"origin_choice": 2, "cell": {"a": 4.146, "b": 4.282, "c": 9.335}, "sites": [["Mg", "2a", 0.25, 0.25, 0.1847], ["Pt", "2b", 0.25, 0.75, 0.0031], ["Pt", "2b", 0.25, 0.75, 0.3462], ["Al", "2a", 0.25, 0.25, 0.5011], ["Al", "2a", 0.25, 0.25, 0.8271]], "relaxed_in": "r²SCAN", "starting_structure": "a calculated one from the Alexandria database"}, "ground_state": {"method": "r²SCAN", "program": "dft", "energy_above_hull_meV_per_atom": 80, "magnetic_order": "none"}, "notes_on_the_results": {"notes": ["The plasma frequency is 6.26 eV along a, 5.88 along b and 5.15 along c, with a root mean square of 5.78. On their own k-mesh, these sums have 0.43 states per eV and atom at the Fermi level.", "The resistivity times λ is 9.64 × 10⁻¹⁶ Ω m² along a, 10.4 along b and 15.5 along c, with a harmonic mean of 11.3."]}, "run_times": {"this_property": ["r²SCAN single point with band energies (10 atoms, 252 k-points, bands at 90 k-points): 21 s on 4 vCPUs (AMD EPYC).", "r²SCAN single point with band energies, 7 runs (10 atoms, 252 k-points): from 9 s (bands at 216 k-points) to 16 s (bands at 698 k-points) on 16 vCPUs (AMD EPYC), summing to 83 s.", "BoltzTraP2, band interpolation and Boltzmann transport, 4 runs (10 atoms, 7 bands): from 11 s (90 irreducible k-points) to 22 s (1,397 irreducible k-points) on 4 vCPUs (Intel Xeon), summing to 63 s.", "Together these used 28 vCPU-minutes."]}}